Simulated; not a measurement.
{"formula": "FeOCl", "space_group": "Pmmn", "property": "the elastic constants, and the bulk, shear and Young's moduli", "method": {"name": "small strains, starting from the crystal as relaxed in LDA", "program": "our DFT code", "run_in": "LDA", "as_run": ["Our DFT code strained the relaxed crystal, in LDA."], "by_quantity": ["bulk modulus: LDA, Hill's mean"], "in_general": "The cell is strained slightly along each independent direction, its atoms are relaxed, and the elastic constants are read from the stresses, in the ground state's own method and magnetic order. The moduli are Hill's means for a dense polycrystal at 0 K. They say how a perfect crystal gives at first, and nothing of when it yields or breaks. Our DFT code, VASP or ABINIT gives the forces and stresses, and our own scripts fit the constants to them. Outside our DFT code they also relax the atoms, and they correct VASP's stress for its cutoff.", "caveats": ["The ground state's runs didn't search the filling of the open d or f shell, so a state of lower energy, perhaps with a gap, may have been missed."]}, "notes": ["Our DFT code strained the relaxed crystal, in LDA."], "caution": "Some of these results are doubtful; see the notes after them.", "structure": {"origin_choice": 2, "cell": {"a": 3.073, "b": 3.634, "c": 7.107}, "sites": [["Fe", "2a", 0.25, 0.25, 0.1117], ["O", "2b", 0.25, 0.75, 0.061], ["Cl", "2b", 0.25, 0.75, 0.6737]], "relaxed_in": "LDA", "starting_structure": "a measured one from the Crystallography Open Database"}, "values": {"bulk_modulus_in_GPa": 61, "shear_modulus_in_GPa": 34, "Young's_modulus_in_GPa": 87}, "notes_on_the_results": {"notes": ["Elastic constants in GPa (atoms relaxed under strains of about 2%, x along a and y in the plane of a and b): C₁₁ = 199, C₁₂ = 59.0, C₁₃ = 26.3, C₂₂ = 310, C₂₃ = 17.1, C₃₃ = 39.9, C₄₄ = 15.2, C₅₅ = 20.9, C₆₆ = 34.1.", "A polycrystal, by Hill's mean: bulk modulus 60.7 GPa, shear modulus 34.5 GPa, Young's modulus 87.0 GPa, Poisson's ratio 0.26. The crystal is so anisotropic that the mean is only a rough guide, since Reuss's and Voigt's bounds put the bulk modulus between 37.7 and 83.8 GPa and the shear modulus between 25.1 and 43.8 GPa.", "A strain moves atoms by up to 0.06 Å, so a constant may depend on the strain's size."]}, "run_times": {"this_calculation": ["Our DFT code, LDA relaxation in a fixed cell for the elastic constants, 7 runs (6 atoms, 4,180 k-points, spin-polarised): from 33 s (3 steps) to 3.0 min (6 steps) on 16 vCPUs, summing to 15 min.", "Our DFT code, LDA single point for the elastic constants (6 atoms, 4,180 k-points, spin-polarised): 31 s on 16 vCPUs (Intel Xeon).", "Together these used 4.2 vCPU-hours."]}}